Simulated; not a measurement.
{"series": "The ions of TiFClₙ, in the gas", "what_changes": "the number of Cl ligands, n", "about": "These values are gathered from the members' own records, and the series may have further members that aren't given here. A pair of members is compared in the methods that have both. The methods disagree on it if two put it in opposite orders, each by more than any stated margin, and it's otherwise too close to tell if one is within that margin. Signs are counted likewise. A percentage is null where the mean size is within the margin. Agreement between methods doesn't show that they're right.", "quantities": [{"quantity": "the vertical ionisation energy, in eV", "methods_and_checks": ["Single points in PySCF, in a triple-zeta basis with diffuse functions (quadruple zeta for CCSD(T)), on ωB97X-D3(BJ) structures, with a shared spin–orbit shift and, unless the value is vertical, zero-point energy. A member may never have been made. The check that follows covers only the members that are marked as within it. On 24 measured vertical ionisation energies of transition metals' compounds (d⁰ and d¹⁰ halides and oxides, metallocenes and two carbonyls), ωB97M-V is off by a mean of 0.22 eV (2.3%), which passes the limit of 5% that was set beforehand, as do its trends."], "members": [{"member": "TiF", "note": "It's within the check.", "ωB97M-V": 6.87, "PBE0-D3(BJ)": 7.07, "r²SCAN-D4": 7.19, "B2GP-PLYP-D3(BJ)": 6.93, "CCSD(T)": 6.96}, {"member": "TiFCl", "note": "It's within the check.", "ωB97M-V": 8.2, "PBE0-D3(BJ)": 8.21, "r²SCAN-D4": 8.12, "B2GP-PLYP-D3(BJ)": 8.19, "CCSD(T)": 8.2}, {"member": "TiFCl2", "note": "It's within the check. CCSD(T) is unsure, since its triples move it by 0.78 eV for this value.", "ωB97M-V": 9.59, "PBE0-D3(BJ)": 9.41, "r²SCAN-D4": 9.04, "B2GP-PLYP-D3(BJ)": 9.22, "CCSD(T)": 9.33}, {"member": "TiFCl3", "note": "It's within the check.", "ωB97M-V": 11.95, "PBE0-D3(BJ)": 11.6, "r²SCAN-D4": 11.38, "B2GP-PLYP-D3(BJ)": 11.83, "CCSD(T)": 11.95}], "agreement": {"margin": 0.05, "all methods": {"on_each_member's_sign": {"agree": 4, "disagree": 0}, "on_each_pair's_order": {"agree": 6, "disagree": 0}}, "PBE0-D3(BJ) against ωB97M-V": {"on_each_member's_sign": {"agree": 4, "disagree": 0}, "on_each_pair's_order": {"agree": 6, "disagree": 0}, "mean_difference": -0.08, "mean_absolute_difference_as_percent_of_the_mean_size": 2.0, "mean_absolute_difference_in_changes_between_members_as_percent_of_their_mean_size": 11.1}, "r²SCAN-D4 against ωB97M-V": {"on_each_member's_sign": {"agree": 4, "disagree": 0}, "on_each_pair's_order": {"agree": 6, "disagree": 0}, "mean_difference": -0.22, "mean_absolute_difference_as_percent_of_the_mean_size": 4.2, "mean_absolute_difference_in_changes_between_members_as_percent_of_their_mean_size": 18.9}, "B2GP-PLYP-D3(BJ) against ωB97M-V": {"on_each_member's_sign": {"agree": 4, "disagree": 0}, "on_each_pair's_order": {"agree": 6, "disagree": 0}, "mean_difference": -0.11, "mean_absolute_difference_as_percent_of_the_mean_size": 1.5, "mean_absolute_difference_in_changes_between_members_as_percent_of_their_mean_size": 8.4}, "CCSD(T) against ωB97M-V": {"on_each_member's_sign": {"agree": 4, "disagree": 0}, "on_each_pair's_order": {"agree": 6, "disagree": 0}, "mean_difference": -0.0425, "mean_absolute_difference_as_percent_of_the_mean_size": 1.0, "mean_absolute_difference_in_changes_between_members_as_percent_of_their_mean_size": 6.3}}}, {"quantity": "the adiabatic ionisation energy, in eV", "methods_and_checks": ["Single points in PySCF, in a triple-zeta basis with diffuse functions (quadruple zeta for CCSD(T)), on ωB97X-D3(BJ) structures, with a shared spin–orbit shift and, unless the value is vertical, zero-point energy. A member may never have been made. Each ion has the lowest form that any start reached. Other isomers weren't searched for, and may lie lower. The check that follows covers only the members that are marked as within it. On 23 measured adiabatic ionisation energies of transition metals' compounds (small oxides, carbonyls, Cp compounds and three monofluorides), ωB97M-V is off by a mean of 0.22 eV (2.9%), which passes the limit of 5% that was set beforehand, as do its trends."], "members": [{"member": "TiF", "ωB97M-V": 6.82, "PBE0-D3(BJ)": 7.0, "r²SCAN-D4": 7.13, "B2GP-PLYP-D3(BJ)": 6.89, "CCSD(T)": 6.93}, {"member": "TiFCl", "note": "In PBE0-D3(BJ) and r²SCAN-D4, TiFCl⁺ slid away from the electronic state that it started in.", "ωB97M-V": 7.97, "PBE0-D3(BJ)": 7.95, "r²SCAN-D4": 7.88, "B2GP-PLYP-D3(BJ)": 7.98, "CCSD(T)": 7.97}, {"member": "TiFCl2", "note": "CCSD(T) is unsure, since its triples move it by 0.67 eV for this value.", "ωB97M-V": 9.3, "PBE0-D3(BJ)": 9.12, "r²SCAN-D4": 8.8, "B2GP-PLYP-D3(BJ)": 8.99, "CCSD(T)": 9.06}, {"member": "TiFCl3", "ωB97M-V": 11.45, "PBE0-D3(BJ)": 11.29, "r²SCAN-D4": 11.25, "B2GP-PLYP-D3(BJ)": 11.44, "CCSD(T)": 11.55}], "agreement": {"margin": 0.05, "all methods": {"on_each_member's_sign": {"agree": 4, "disagree": 0}, "on_each_pair's_order": {"agree": 6, "disagree": 0}}, "PBE0-D3(BJ) against ωB97M-V": {"on_each_member's_sign": {"agree": 4, "disagree": 0}, "on_each_pair's_order": {"agree": 6, "disagree": 0}, "mean_difference": -0.045, "mean_absolute_difference_as_percent_of_the_mean_size": 1.5, "mean_absolute_difference_in_changes_between_members_as_percent_of_their_mean_size": 8.0}, "r²SCAN-D4 against ωB97M-V": {"on_each_member's_sign": {"agree": 4, "disagree": 0}, "on_each_pair's_order": {"agree": 6, "disagree": 0}, "mean_difference": -0.12, "mean_absolute_difference_as_percent_of_the_mean_size": 3.1, "mean_absolute_difference_in_changes_between_members_as_percent_of_their_mean_size": 16.7}, "B2GP-PLYP-D3(BJ) against ωB97M-V": {"on_each_member's_sign": {"agree": 4, "disagree": 0}, "on_each_pair's_order": {"agree": 6, "disagree": 0}, "mean_difference": -0.06, "mean_absolute_difference_as_percent_of_the_mean_size": 1.1, "mean_absolute_difference_in_changes_between_members_as_percent_of_their_mean_size": 7.6}, "CCSD(T) against ωB97M-V": {"on_each_member's_sign": {"agree": 4, "disagree": 0}, "on_each_pair's_order": {"agree": 6, "disagree": 0}, "mean_difference": -0.0075, "mean_absolute_difference_as_percent_of_the_mean_size": 1.3, "mean_absolute_difference_in_changes_between_members_as_percent_of_their_mean_size": 7.6}}}, {"quantity": "the adiabatic electron affinity, in eV", "methods_and_checks": ["Single points in PySCF, in a triple-zeta basis with diffuse functions (quadruple zeta for CCSD(T)), on ωB97X-D3(BJ) structures, with a shared spin–orbit shift and, unless the value is vertical, zero-point energy. A member may never have been made. Each ion has the lowest form that any start reached. Other isomers weren't searched for, and may lie lower. The check that follows covers only the members that are marked as within it. On 36 measured adiabatic electron affinities of transition metals' compounds (mostly oxides and carbonyls, with only two halides), ωB97M-V is off by a mean of 0.20 eV (9.8%), which passes the limit of 12% that was set beforehand, as do its trends."], "members": [{"member": "TiF", "ωB97M-V": 0.97, "PBE0-D3(BJ)": 0.8, "r²SCAN-D4": 0.72, "B2GP-PLYP-D3(BJ)": 0.91, "CCSD(T)": 1.08}, {"member": "TiFCl", "note": "The methods disagree on the spin of TiFCl⁻: the quartet is lower in PBE0-D3(BJ) and r²SCAN-D4, by up to 0.04 eV. The relaxed TiFCl⁻ is taken as the doublet in every method. In the reference determinant of B2GP-PLYP-D3(BJ), TiFCl⁻ is a mixture of spins (⟨S²⟩ is 0.93, against 0.75 for a pure doublet), which makes B2GP-PLYP-D3(BJ) less sure.", "ωB97M-V": 1.23, "PBE0-D3(BJ)": 1.01, "r²SCAN-D4": 1.01, "B2GP-PLYP-D3(BJ)": 1.08, "CCSD(T)": 1.23}, {"member": "TiFCl2", "ωB97M-V": 1.84, "PBE0-D3(BJ)": 1.75, "r²SCAN-D4": 1.57, "B2GP-PLYP-D3(BJ)": 1.72, "CCSD(T)": 1.68}, {"member": "TiFCl3", "note": "CCSD(T) is unsure, since its triples move it by 0.63 eV for this value.", "ωB97M-V": 2.91, "PBE0-D3(BJ)": 2.65, "r²SCAN-D4": 2.24, "B2GP-PLYP-D3(BJ)": 2.55, "CCSD(T)": 2.6}], "agreement": {"margin": 0.05, "all methods": {"on_each_member's_sign": {"agree": 4, "disagree": 0}, "on_each_pair's_order": {"agree": 6, "disagree": 0}}, "PBE0-D3(BJ) against ωB97M-V": {"on_each_member's_sign": {"agree": 4, "disagree": 0}, "on_each_pair's_order": {"agree": 6, "disagree": 0}, "mean_difference": -0.185, "mean_absolute_difference_as_percent_of_the_mean_size": 10.6, "mean_absolute_difference_in_changes_between_members_as_percent_of_their_mean_size": 8.7}, "r²SCAN-D4 against ωB97M-V": {"on_each_member's_sign": {"agree": 4, "disagree": 0}, "on_each_pair's_order": {"agree": 6, "disagree": 0}, "mean_difference": -0.352, "mean_absolute_difference_as_percent_of_the_mean_size": 20.3, "mean_absolute_difference_in_changes_between_members_as_percent_of_their_mean_size": 21.3}, "B2GP-PLYP-D3(BJ) against ωB97M-V": {"on_each_member's_sign": {"agree": 4, "disagree": 0}, "on_each_pair's_order": {"agree": 6, "disagree": 0}, "mean_difference": -0.173, "mean_absolute_difference_as_percent_of_the_mean_size": 9.9, "mean_absolute_difference_in_changes_between_members_as_percent_of_their_mean_size": 14.5}, "CCSD(T) against ωB97M-V": {"on_each_member's_sign": {"agree": 4, "disagree": 0}, "on_each_pair's_order": {"agree": 6, "disagree": 0}, "mean_difference": -0.09, "mean_absolute_difference_as_percent_of_the_mean_size": 8.3, "mean_absolute_difference_in_changes_between_members_as_percent_of_their_mean_size": 22.1}}}, {"quantity": "the peak of the total cross section for ionisation by electrons, in Å²", "methods_and_checks": ["The binary-encounter-Bethe (BEB) model, on PySCF's Hartree–Fock orbitals with its threshold moved to DFT's ionisation energy, or on G₀W₀'s levels from ωB97X-D3(BJ). Both have core potentials beyond Ne. On 1 measured peak cross section of a transition metal's compound, BEB on Hartree–Fock's levels is off by 0.30 Å² (2.0%), but that is too few to judge."], "members": [{"member": "TiF", "BEB on Hartree–Fock's levels": 5.04, "BEB on G₀W₀'s levels": 6.03}, {"member": "TiFCl", "BEB on Hartree–Fock's levels": 7.45, "BEB on G₀W₀'s levels": 8.55}, {"member": "TiFCl2", "BEB on Hartree–Fock's levels": 9.8, "BEB on G₀W₀'s levels": 11.1}, {"member": "TiFCl3", "BEB on Hartree–Fock's levels": 12.1, "BEB on G₀W₀'s levels": 14.0}], "agreement": {"BEB on G₀W₀'s levels against BEB on Hartree–Fock's levels": {"on_each_member's_sign": {"agree": 4, "disagree": 0}, "on_each_pair's_order": {"agree": 6, "disagree": 0}, "mean_difference": 1.32, "mean_absolute_difference_as_percent_of_the_mean_size": 15.4, "mean_absolute_difference_in_changes_between_members_as_percent_of_their_mean_size": 12.5}}}, {"quantity": "the mean static electronic polarisability, in Å³", "methods_and_checks": ["ωB97M-V without its VV10 term, in PySCF, with all electrons in x2c-TZVPPall and diffuse functions. The polarisability is the electronic part alone, from the dipole in small static fields. The check that follows covers only the members that are marked as within it. On 16 measured polarisabilities (of hydrides, halides, three metallocenes and OsO4), ωB97M-V is off by a mean of 0.31 Å³ (3.6%), which passes the limit of 6% that was set beforehand, as do its trends."], "members": [{"member": "TiF", "ωB97M-V": 13.3}, {"member": "TiFCl", "ωB97M-V": 8.91}, {"member": "TiFCl2", "ωB97M-V": 9.08}, {"member": "TiFCl3", "ωB97M-V": 11.6}]}]}